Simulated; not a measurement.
{"formula": "Ce3ScO4Br4", "space_group": "Amm2", "property": "magnetic ordering temperature, exchange couplings and magnons", "method": {"name": "r²SCAN linear response, with a classical Monte Carlo", "program": "The DFT code and UppASD 6.0.2", "known_error": "Our tests had too few crystals with such spins to give its error."}, "notes": ["These values belong to the calculated collinear order, which may well not be the real one, and another order would have others.", "The spins are turned slightly, with all the electrons free to relax, and the energy is mapped on E = −Σ J e·e over pairs of unit vectors, so a positive J favours parallel spins.", "The response is on a k-mesh of 80 points, with 252 empty bands and a smearing of 0.05 eV.", "The Curie–Weiss temperature is much rougher than an ordering temperature, and can have the wrong sign where couplings compete.", "With the same couplings, quantum spins S would have mean-field and Curie–Weiss temperatures (S + 1)/S times as large as these classical ones.", "An element's sites are numbered as they come in the structure.", "The remaining notes are on the crystal's structure and ground state.", "r²SCAN leaves the 4f electron of trivalent Ce at the Fermi level, which can make an insulator a metal. A partly filled 4f shell has several states in r²SCAN, and a calculation can end in one that is up to 0.1 eV per atom above the lowest.", "Beside the open 4f shell of trivalent Ce, Eu or Yb, the gap in r²SCAN+rVV10 usually opens at the 4f levels, and was 4 to 8 times too narrow in our tests on five oxides.", "r²SCAN+rVV10 can choose the wrong magnetic order, or give one to a crystal that really has none."], "caution": "Some of these results are doubtful; see the notes after them.", "values": {"neel_temperature_K": null}, "structure": {"cell": {"a": 3.95, "b": 7.918, "c": 15.575}, "sites": [["Ce", "2a", 0, 0, 0], ["Ce", "4e", 0.5, 0.2493, 0.1623], ["Sc", "2a", 0, 0, 0.5289], ["O", "2b", 0.5, 0, 0.0814], ["O", "2b", 0.5, 0, 0.5828], ["O", "4d", 0, 0.2364, 0.5819], ["Br", "2a", 0, 0, 0.2563], ["Br", "2a", 0, 0, 0.7644], ["Br", "4e", 0.5, 0.2348, 0.4109]], "relaxed_in": "r²SCAN+rVV10", "starting_structure": "a calculated one, made by putting other elements into a structure from the Materials Project or the Crystallography Open Database and relaxing it with the learned potential PET-OMat"}, "ground_state": {"method": "r²SCAN+rVV10", "program": "dft", "energy_above_hull_meV_per_atom": 47, "magnetic_order": "antiferromagnetic", "kind_of_order_is_decided_in_this_method": false}, "notes_on_the_results": {"notes": ["Because of the f moments of Ce, none of the figures below is given as a value.", "In this calculation it is an insulator. Its spins are Ce1 1.00 and Ce2 1.00 μB, with what they induce around them. Spin–orbit coupling is left out, and the functional describes the f moments of Ce badly, so what follows may be far from the truth.", "The chief couplings in meV, each with the first atom's number of such neighbours and how their spins lie: Ce1–Ce2 +0.35 (4 at 3.77 Å, half opposed), +0.02 (4 at 5.96 Å, half opposed); Ce2–Ce2 −0.13 (2 at 3.95 Å, opposed), −0.09 (1 at 3.95 Å, opposed), −0.08 (1 at 3.97 Å, opposed), +0.02 (2 at 5.60 Å, parallel); Ce1–Ce1 −0.07 (2 at 3.95 Å, opposed).", "All of one atom's couplings add up to: Ce1 +0.21, Ce2 +0.52 meV. In such a sum each counts as positive where it favours this order. The model fades them out between 7 and 14 Å, and each sum is of the faded ones, though the chief couplings are given whole. Pairs that the crystal's symmetry relates have different couplings in this order, which no Heisenberg model on a rigid lattice would give. The couplings are therefore averaged, and then add up to: Ce1 +0.14, Ce2 +0.48 meV. In the model, parallel spins lie 0.19 meV per spin below this order, with the structure held.", "Cooled in UppASD, the model ends in a spiral or canted state, 0.19 meV per spin below this order. That gain is 50.6% of the cooled state's energy. In that state the Ce1–Ce2 pairs at 3.77 Å that are opposed in this order have a mean cosine of +0.93, and the Ce2–Ce2 pairs at 3.95 Å that are opposed in this order have a mean cosine of +0.72. That is for the averaged couplings. With those that were calculated, a small turn lowers this order's energy markedly, so a canted state or another order may lie lower.", "In a classical Monte Carlo (UppASD) the cooled state orders at 0.95 K, against 3.3 K in mean field. That state isn't the collinear order that was calculated. Couplings from small turns may not hold so far from the calculated order, so they suggest only that turning some spins would lower it. The Curie–Weiss temperature is +2.9 K for these classical spins.", "In our tests this response put near neighbours' couplings up to about 4 meV too far in favour of the order that it started from. With couplings as weak as these, that can decide whether the order is stable, and raise its temperature and its magnons' energies and speeds.", "The remaining notes are on the crystal's structure and ground state.", "The crystal's relaxation moved far from the starting structure.", "The crystal's strongest bonds, judged by their lengths, formed layers before its relaxation, and now form a three-dimensional network.", "The magnetic order is undecided, since the states that were compared may fill their orbitals differently."]}, "run_times": {"this_property": ["r²SCAN single point (24 atoms, 32 k-points, spin-polarised, light settings): 3.2 min on 16 vCPUs (Intel Xeon).", "r²SCAN single point with exchange couplings (24 atoms, 80 k-points, spin-polarised): 19 min on 32 vCPUs (Intel Xeon).", "UppASD, classical Heisenberg Monte Carlo temperature scan with the model's ground state (6 spins and 376 couplings per cell, supercells of some thousands of spins): 38 s on 16 vCPUs (AMD EPYC).", "Together these used 11 vCPU-hours."]}}